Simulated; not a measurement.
{"property": "how strain changes a hop's barrier", "host": "4H-SiC", "formula": "SiC", "defect": "an interstitial vanadium", "symbol": "V_i", "method": "Plane-wave PAW DFT, in a supercell of 160 sites with one k-point away from Γ, Gaussian smearing of 0.01 eV and no symmetry, at 0 K and without vibrations, dispersion or spin–orbit coupling. The starts are the lowest form and the highest saddle of the lowest path for long-range travel that a search with elastic bands had found in r²SCAN, without strain and with an older build. r²SCAN relaxed the atoms to 0.005 eV/Å without strain, and to 0.01 at each strain of the series. The saddle, to twice those forces, came from a minimum-mode search that tested its curvature and order once but not its ends, and was mostly followed by relaxations across that mode and our own Newton steps along it. HSE06 and PBEsol each moved the atoms again, without strain. Each method has its own lattice and elastic constants, and its cutoff's middle is 450 eV in r²SCAN, 390 eV in HSE06 and 390 eV in PBEsol. Each relaxed cell was searched for lower electronic states, with an open shell's net spin held. A strained one starts from the unstrained structure and magnetic order, so another form may come lower under strain. Dipoles come from the stress less the perfect supercell's, averaged over the defect's own symmetry. Charged formation energies have Kumagai and Oba's correction, with r²SCAN's static permittivity and its slope in the strain. Their dipoles take the band edge's own slope, in place of the program's estimated offset. A barrier is a plain difference of energies.", "known_error": "This kind missed its check against measurements. The main methods missed five measured migration volumes, all small, by 93% of their mean size on average. Only one was in a host with a gap, germanium, where r²SCAN has the right sign but over twice the size. No saddle's anisotropy was checked. A migration volume can depend on the supercell's size, mostly in oxides and Ge. In r²SCAN a larger supercell changed 13 of 77 migration volumes by over 10% and 0.5 Å³, with a median of 19% among those. Ten of them were among the 32 in oxides, and two among the five in Ge.", "definitions": "Strain and stress are positive in tension. The conventional cell's a lies along x and its b in the plane of x and y, and tensors are listed as xx, yy, zz, yz, xz and xy. The elastic dipole is minus the formation energy's slope in the strain, with the atoms' chemical potentials fixed. The relaxation volume is that energy's slope in the pressure, where 1 Å³ is 6.24 meV/GPa. It's the crystal's change of volume at a fixed number of sites. An atom's listed neighbours are only its nearest, and may leave out bonds that are over about a tenth longer. A charged defect's values depend on where its electrons go, and have the Fermi level tied to the valence band's top unless they name the conduction band. Where a strain splits either edge, dipoles and slopes take its mean. The barrier is the saddle's energy over the lowest form's, which needn't lie beside it, and leaves out the defect's formation. The migration dipole is the saddle's less the mean over the lowest form's orientations, and a positive migration volume means that pressure raises the barrier. Under biaxial strain the crystal is a film on the named plane with a free face, and under uniaxial stress a bar along the named direction with free sides, both by linear elasticity. Slopes are for the printed orientation under each equivalent plane or direction. The series takes at each sign the one that lowers the energy most, as if the defect could turn, and does so for the form and the saddle separately, so it gives the easiest copy of this hop, which needn't be enough for long-range travel. The barrier's slopes hold only while a strain splits the lowest form's orientations by less than kT.", "notes": ["This charge needn't be the stable one at a given Fermi level.", "Without strain, one such path runs only within one plane, or any equivalent one, and the search found none as low that spreads further.", "All the methods share a supercell and k-point that needn't have the host's symmetry. Where an unpaired electron has nearly equal orbitals to choose from, that can pick one or turn the dipole."], "host_crystal": {"space_group": "P6_3mc", "a_b_c_Å": {"r²SCAN": [3.078, 3.078, 10.077], "HSE06": [3.073, 3.073, 10.056], "PBEsol": [3.078, 3.078, 10.075]}, "volume_per_atom_Å3": {"r²SCAN": 10.33, "HSE06": 10.28, "PBEsol": 10.33}, "bulk_modulus_GPa": {"r²SCAN": 227, "HSE06": 233, "PBEsol": 222}, "elastic_constants_in_r²SCAN_GPa": {"C11": 524, "C12": 108, "C13": 51, "C33": 573, "C44": 172, "C66": 208}, "band_gap_eV": {"r²SCAN": 2.61, "HSE06": 3.15, "PBEsol": 2.12}, "gap_under_pressure_meV_per_GPa": {"r²SCAN": 2.2, "HSE06": 2.4, "PBEsol": 1.1}}, "lowest_form": {"charge": 2, "net_spin_μB": 3, "structure_in_r²SCAN": {"point_group_within_0.04_Å": "3m", "in_words": "One V lies between the sites, with 3 C at 2.10 Å, 3 Si at 2.20 Å, 3 C at 2.29 Å and 3 Si at 2.53 Å. The largest moments, in μB, are 1.91 on V, 0.10 on C, 0.10 on C and 0.10 on C.", "nearest_atoms_Å": ["V 0.00 0.00 0.00", "C 0.00 -1.82 1.05", "C -1.58 0.91 1.05", "C 1.57 0.91 1.05", "Si -1.72 0.99 -0.95", "Si 0.00 -1.99 -0.94", "Si 1.73 0.99 -0.94", "C 0.00 1.77 -1.46", "C -1.53 -0.89 -1.46", "C 1.53 -0.89 -1.46", "Si 0.00 1.85 1.72", "Si -1.61 -0.93 1.73", "Si 1.61 -0.93 1.72"]}, "Bader_charges_and_volumes_in_r²SCAN": "V +1.09 e and 7.8 Å³; the perfect host's C -2.89 e and 16.4 Å³; the perfect host's Si +2.89 e and 4.2 Å³", "elastic_dipole_eV": {"r²SCAN": [20.4, 20.4, 4.0, 0.0, 0.0, 0.0], "HSE06": [20.0, 20.0, 3.5, 0.0, 0.0, 0.0], "PBEsol": [19.2, 19.2, 1.7, 0.0, 0.0, 0.0]}, "relaxation_volume_Å3": {"r²SCAN": 10.5, "HSE06": 10.0, "PBEsol": 9.6}, "relaxation_volume_with_the_Fermi_level_at_the_conduction_band_Å3": {"r²SCAN": 11.3, "HSE06": 10.7, "PBEsol": 10.0}}, "saddle": {"charge": 2, "net_spin_μB": 3, "structure_in_r²SCAN": {"point_group_within_0.04_Å": "1", "in_words": "One V lies between the sites, with 1 C at 1.84 Å, 1 C at 2.06 Å, 2 Si at 2.21 to 2.24 Å, 2 C at 2.26 to 2.41 Å and 1 Si at 2.39 Å. One Si lies between the sites, with 4 C at 1.80 to 1.98 Å, 1 V at 2.21 Å and 1 Si at 2.42 Å. A site of Si, which in the perfect crystal has 4 neighbours at a mean 1.89 Å, is empty, with 1 C at 1.86 Å, 2 C at 2.04 to 2.07 Å and 1 C at 2.29 Å from its middle. The host's other largest moves are C by 0.41 Å and Si by 0.30 Å. The largest moments, in μB, are 2.03 on V and 0.13 on Si.", "nearest_atoms_Å": ["Si 0.12 -0.39 -0.99", "V -0.26 0.66 0.91", "C 0.13 -2.16 -0.68", "C 0.21 -0.34 2.37", "C 1.64 0.63 -0.56", "C -1.51 0.66 -0.74", "C 0.14 -0.29 -2.98", "Si 0.25 1.64 2.86", "C -1.35 2.36 1.94", "Si -1.44 2.52 -0.04", "Si 0.14 -2.24 -2.56"]}, "Bader_charges_and_volumes_in_r²SCAN": "V +1.09 e and 9.3 Å³; Si +2.75 e and 4.3 Å³", "elastic_dipole_eV": {"r²SCAN": [15.8, 23.2, 26.0, 0.0, 8.2, 1.5], "HSE06": [15.3, 22.3, 26.5, -0.2, 8.1, 1.5], "PBEsol": [15.1, 22.5, 23.1, -0.3, 8.0, 2.2]}, "relaxation_volume_Å3": {"r²SCAN": 15.3, "HSE06": 14.7, "PBEsol": 14.6}, "relaxation_volume_with_the_Fermi_level_at_the_conduction_band_Å3": {"r²SCAN": 16.0, "HSE06": 15.5, "PBEsol": 15.0}}, "hop": {"largest_moves_between_its_ends": "V by (1.5, 0.9, -0.5) Å", "barrier_eV": {"r²SCAN": 3.36, "HSE06": 3.47, "PBEsol": 3.32}, "migration_dipole_eV": {"r²SCAN": [-4.7, 2.8, 22.0, 0.0, 8.2, 1.5], "HSE06": [-4.7, 2.2, 23.0, -0.2, 8.1, 1.5], "PBEsol": [-4.1, 3.3, 21.4, -0.3, 8.0, 2.2]}, "migration_volume_Å3": {"r²SCAN": 4.8, "HSE06": 4.8, "PBEsol": 5.0}, "slopes_of_the_barrier": {"meV_per_%_of_biaxial_strain": {"(0 0 1)": {"r²SCAN": 58, "HSE06": 71, "PBEsol": 54}}, "meV_per_%_of_strain_under_uniaxial_stress": {"[1 0 0]": {"r²SCAN": 68, "HSE06": 70, "PBEsol": 66}, "[1 1 0]": {"r²SCAN": -15, "HSE06": -9, "PBEsol": -25}, "[0 1 0]": {"r²SCAN": 17, "HSE06": 23, "PBEsol": 22}}}, "classical_rates_with_an_assumed_prefactor_of_1e13_per_s": {"at_400_°C": {"log10_of_hops_per_s": {"r²SCAN": -12.2, "HSE06": -13.0, "PBEsol": -11.9}, "factor_at_1_GPa_of_pressure": {"r²SCAN": 0.6, "HSE06": 0.6, "PBEsol": 0.58}, "range_of_the_methods_in_decades": 1.1}, "at_1000_°C": {"log10_of_hops_per_s": {"r²SCAN": -0.3, "HSE06": -0.7, "PBEsol": -0.1}, "factor_at_1_GPa_of_pressure": {"r²SCAN": 0.76, "HSE06": 0.76, "PBEsol": 0.75}, "range_of_the_methods_in_decades": 0.6}}}, "agreement_of_the_methods": "Each of the defect's volumes and slopes has 3 methods. Of the 9 that aren't close to zero, they agree on every sign, and their range is a median 9% of the largest size.", "series_in_r²SCAN": {"hydrostatic_pressure": {"volume_change_%": [-1.5, 0.0, 1.5], "pressure_GPa": [3.51, 0.0, -3.3], "lowest_form": {"mean_distance_from_V_to_its_6_nearest_C_Å": [2.185, 2.196, 2.207]}, "saddle": {"mean_distance_from_V_to_its_1_nearest_C_Å": [1.83, 1.836, 1.842]}, "barrier_eV": [3.462, 3.36, 3.258]}, "biaxial_strain_on_(0 0 1)": {"strain_%": [-2.0, -1.0, 0.0, 1.0, 2.0], "stress_GPa": [-13.58, -6.51, 0.0, 5.98, 11.45], "volume_change_per_unit_strain": 1.82, "lowest_form": {"mean_distance_from_V_to_its_6_nearest_C_Å": [2.171, 2.183, 2.196, 2.209, 2.223]}, "saddle": {"mean_distance_from_V_to_its_1_nearest_C_Å": [1.834, 1.836, 1.836, 1.837, 1.837]}, "barrier_eV": [3.199, 3.291, 3.36, 3.406, 3.427]}, "uniaxial_stress_along_[1 0 0]_unless_another_is_named": {"strain_%": [-1.0, 0.0, 1.0], "stress_GPa": [-5.12, 0.0, 4.86], "volume_change_per_unit_strain": 0.73, "lowest_form": {"mean_distance_from_V_to_its_6_nearest_C_Å": [2.191, 2.196, 2.202]}, "saddle": {"direction": ["[1 0 0]", null, "[1 1 0]"], "mean_distance_from_V_to_its_1_nearest_C_Å": [1.837, 1.836, 1.836]}, "barrier_eV": [3.29, 3.36, 3.34]}}, "run_times": ["r²SCAN relaxation and search for lower states of the perfect supercell, in the DFT code (160 atoms): 68 s on 8 vCPUs (AMD EPYC).", "r²SCAN relaxation and search for lower states, in the DFT code (161 atoms): 233 s on 8 vCPUs (AMD EPYC 9755).", "r²SCAN relaxations and searches for lower states under strain of the perfect supercell, in the DFT code, 4 runs (160 atoms): 89 to 167 s each on 8 vCPUs (AMD EPYC).", "r²SCAN relaxations and searches for lower states under strain, in the DFT code (161 atoms): 1,296 s on 8 vCPUs (AMD EPYC 9755).", "r²SCAN saddle search and search for lower states, in the DFT code (161 atoms): 1,389 s on 8 vCPUs (AMD EPYC 9755).", "r²SCAN saddle searches and searches for lower states under strain, in the DFT code (161 atoms): 1,567 s on 8 vCPUs (AMD EPYC 9755).", "HSE06 relaxation and search for lower states of the perfect supercell, in the DFT code (160 atoms): 23 s on one H100.", "HSE06 relaxation and search for lower states, in the DFT code (161 atoms): 1,438 s on 8 vCPUs (Intel Xeon).", "HSE06 saddle search and search for lower states, in the DFT code (161 atoms): 3,544 s on 8 vCPUs (Intel Xeon).", "PBEsol relaxation and search for lower states of the perfect supercell, in the DFT code (160 atoms): 33 s on 8 vCPUs (AMD EPYC).", "PBEsol relaxation and search for lower states, in the DFT code (161 atoms): 190 s on 8 vCPUs (Intel Xeon).", "PBEsol saddle search and search for lower states, in the DFT code (161 atoms): 269 s on 8 vCPUs (Intel Xeon)."]}